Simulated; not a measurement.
{"formula": "Cs2RbTaPo4", "space_group": "I-42m", "property": "orbital make-up of the electronic states", "method": {"name": "r²SCAN+rVV10, with Löwdin's projections of the states", "program": "our DFT code", "known_error": "In our tests on 61 crystals, our DFT code and VASP agreed within 0.05 eV on a centre and 1 point on a share nine times in ten, but another choice of orbitals often changes a share by 10 to 60% of itself, and typically moves a centre by 0.1 eV, or by 0.3 for an early metal's d and 0.7 for a metal's p."}, "notes": ["Our DFT code projects the states on free atoms' orbitals, made orthogonal by Löwdin's method, and our own script averages over energy, so counts and shares are approximate.", "A shell's centre is the mean energy of the middle 80% of its filled states, over all its element's atoms, and its marks are the means around their 10% and 90% points. Its count includes its share of the bonds, so a formally empty shell has one too.", "Energies are from the valence-band top, and states are counted down to −17 eV. A shell may have gaps between its marks, so its centre is a mean and needn't be a level. Weight in a distant band can pull a mark far out, and the centre too.", "The shares of the highest filled and the lowest empty state are means over any states that are degenerate with them. Those within 0.3 eV can differ, since a flatter band nearby can outweigh that state.", "The rest of the states lies in shells that aren't named, such as most elements' outer s, or in no orbital, as between the atoms. Most metals' empty p shells aren't projected on, so their neighbours' counts and shares take in part of that weight.", "The empty d shell of Cs isn't projected on, so the other atoms' shares take in part of that weight.", "These states are calculated without spin–orbit coupling, which would split Cs 5p, Po 6p, Rb 4p and Ta 5d.", "The remaining notes are on the crystal's structure and ground state.", "One compound that might be among its lowest competing phases, Ta₂₁Po₁₃ (structure by analogy, space group P6mm, with 136 atoms in its primitive cell), went uncalculated, so the energy above the hull may be too low.", "Nearly all the compounds of Po from which the hull is built are copies of like elements' compounds, so a missing competing phase is likelier than usual.", "Without spin–orbit coupling, the gap in r²SCAN+rVV10 of a compound of Pb, Bi or Po can be far wider than the real one, as it is in PbTe and Bi₂Te₃.", "With spin–orbit coupling a gap in r²SCAN+rVV10 is usually too narrow, so it needn't be nearer the real one than the gap without."], "values": {"filled_shells": {"Cs 5p": {"electrons_per_atom": 6.0, "centre_eV": -8.59, "lower_mark_eV": -8.8, "upper_mark_eV": -8.5}, "Rb 4p": {"electrons_per_atom": 6.0, "centre_eV": -11.18, "lower_mark_eV": -11.5, "upper_mark_eV": -11.0}, "Ta 5d": {"electrons_per_atom": 3.7, "centre_eV": -1.65, "lower_mark_eV": -4.4, "upper_mark_eV": -1.1}, "Po 6p": {"electrons_per_atom": 4.7, "centre_eV": -1.26, "lower_mark_eV": -2.4, "upper_mark_eV": -0.4}}, "shares_within_0.3_eV_of_the_valence_band_top_percent": {"Po 6p": 95, "Ta 5d": 1, "the rest": 4}, "shares_within_0.3_eV_of_the_conduction_band_bottom_percent": {"Ta 5d": 64, "Po 6p": 15, "the rest": 21}, "shares_of_the_highest_filled_state_percent": {"Po 6p": 98, "the rest": 2}, "shares_of_the_lowest_empty_state_percent": {"Ta 5d": 68, "Po 6p": 7, "the rest": 25}}, "structure": {"cell": {"a": 9.248, "c": 8.839}, "sites": [["Cs", "4c", 0, 0.5, 0], ["Rb", "2a", 0, 0, 0], ["Ta", "2b", 0, 0, 0.5], ["Po", "8i", 0.1694, 0.1694, 0.3236]], "relaxed_in": "r²SCAN+rVV10", "starting_structure": "a guess, made by putting other elements into another crystal's structure, with its cell estimated from like compounds, by learned potentials and a fit to DFT's volumes"}, "ground_state": {"method": "r²SCAN+rVV10", "program": "our DFT code", "energy_above_hull_meV_per_atom": 23, "magnetic_order": "none"}, "notes_on_the_results": {"notes": ["The highest energy at which Cs 5p holds most of the states is −8.42 eV, and the next band begins 5.20 eV above that. The highest energy at which Rb 4p holds most of the states is −11.02 eV, and the next band begins 2.05 eV above that."]}, "run_times": {"this_property": ["Our DFT code, r²SCAN+rVV10 single point with density of states (8 atoms, 4×4×4 k-mesh, 9×9×9 k-mesh for the density of states): 50 s on 16 vCPUs (Intel Xeon)."]}}